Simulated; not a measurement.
{"formula": "Na2BeF4", "space_group": "P2_1/c", "property": "Seebeck coefficient against doping and temperature", "of": {"carriers": "electrons"}, "method": {"name": "Boltzmann equation at a constant relaxation time, on r²SCAN's bands with spin–orbit coupling", "program": "The DFT code and BoltzTraP2 26.3.1", "known_error": "In our only tests with gaps over 1 eV in r²SCAN, on three oxides and TiCoSb, whose gaps reach 2.2 eV, it fell short of all 14 measured coefficients, typically by a third."}, "notes": ["BoltzTraP2 interpolated the bands from 92 k-points that symmetry leaves distinct, and misses further points near the edges by about 1 meV.", "Each mass is that of one parabolic band with as many electrons and the same conductivity or Seebeck coefficient.", "The values without an axis are for grains of all orientations side by side. In so low a symmetry the axes are the conductivity's principal ones, which are found anew at each doping and temperature.", "While one sign of carrier conducts, the coefficient depends on how the relaxation time changes with energy, and not on its length. The second set of values has scattering in proportion to the density of states, which in doped crystals missed measurements by more, nearly always falling short, and sometimes had the wrong sign.", "The highest power factor is sought among the dopings of 10¹⁷ to 10²¹ per cm³ that give the coefficient the carriers' own sign, and leave the Fermi level within 0.5 eV of the gap.", "Doping only moves the Fermi level in the static crystal's bands, which is crude at 10²¹ per cm³. Phonon drag and polarons are left out, and whether the crystal can be so doped or so heated isn't calculated.", "The remaining notes are on the crystal's structure and ground state.", "The gap of a halide in r²SCAN is typically 25 to 35% too narrow, by our tests."], "caution": "Some of these results are doubtful; see the notes after them.", "values": {"net_doping_per_cm3": [1e+18, 1e+19, 1e+20, 1e+21], "seebeck_coefficient_microvolt_per_K": {"300 K": [-433, -240, -83, null], "600 K": [-523, -326, -145, null], "900 K": [-576, -379, -191, null]}, "seebeck_coefficient_with_scattering_by_density_of_states_microvolt_per_K": {"300 K": [-385, -197, -58, null], "600 K": [-476, -282, -109, null], "900 K": [-529, -332, -150, null]}, "seebeck_coefficient_by_axis_microvolt_per_K": {"best conducting": {"300 K": [-433, -240, -83, null], "600 K": [-523, -326, -145, null], "900 K": [-576, -379, -191, null]}, "second": {"300 K": [-433, -240, -83, null], "600 K": [-523, -327, -146, null], "900 K": [-575, -378, -192, null]}, "third": {"300 K": [-434, -241, -84, null], "600 K": [-523, -326, -145, null], "900 K": [-577, -380, -189, null]}}, "conductivity_over_relaxation_time_1e18_per_ohm_m_s": {"300 K": [0.045, 0.45, 4.4, null], "600 K": [0.044, 0.44, 4.4, null], "900 K": [0.044, 0.44, 4.3, null]}, "conductivity_over_relaxation_time_by_axis_1e18_per_ohm_m_s": {"best conducting": {"300 K": [0.045, 0.45, 4.4, null], "600 K": [0.044, 0.44, 4.4, null], "900 K": [0.044, 0.44, 4.3, null]}, "second": {"300 K": [0.045, 0.45, 4.4, null], "600 K": [0.044, 0.44, 4.4, null], "900 K": [0.044, 0.44, 4.3, null]}, "third": {"300 K": [0.044, 0.44, 4.4, null], "600 K": [0.044, 0.44, 4.4, null], "900 K": [0.044, 0.44, 4.3, null]}}, "fermi_level_above_the_conduction_band_bottom_eV": {"300 K": [-0.06, 0.0, 0.12, null], "600 K": [-0.18, -0.06, 0.1, null], "900 K": [-0.32, -0.14, 0.07, null]}, "conductivity_mass_in_electron_masses": {"300 K": [0.63, 0.63, 0.64, null], "600 K": [0.64, 0.64, 0.64, null], "900 K": [0.65, 0.65, 0.65, null]}, "seebeck_mass_in_electron_masses": {"300 K": [0.63, 0.63, 0.63, null], "600 K": [0.63, 0.63, 0.63, null], "900 K": [0.63, 0.63, 0.64, null]}, "highest_power_factor_over_relaxation_time_1e10_W_per_m_K2_s": {"300 K": 3.4, "600 K": 9.3, "900 K": 17}, "doping_at_that_power_factor_per_cm3": {"300 K": 4e+19, "600 K": 1e+20, "900 K": 3e+20}, "seebeck_coefficient_at_that_power_factor_microvolt_per_K": {"300 K": -130, "600 K": -133, "900 K": -122}, "gap_of_these_bands_eV": 7.8}, "structure": {"cell": {"a": 5.533, "b": 7.926, "c": 8.773, "beta": 118.44}, "sites": [["Na", "4e", 0.0865, 0.1562, 0.3735], ["Na", "4e", 0.3531, 0.0137, 0.1338], ["Be", "4e", 0.2544, 0.6952, 0.9621], ["F", "4e", 0.0154, 0.6821, 0.433], ["F", "4e", 0.1743, 0.6067, 0.7896], ["F", "4e", 0.2876, 0.5644, 0.1015], ["F", "4e", 0.4818, 0.1957, 0.9777]], "relaxed_in": "r²SCAN", "starting_structure": "a measured one from the Crystallography Open Database"}, "ground_state": {"method": "r²SCAN", "program": "dft", "energy_above_hull_meV_per_atom": 0, "magnetic_order": "none"}, "notes_on_the_results": {"notes": ["The bands have a gap of 7.80 eV, against a gap of 7.80 eV without spin–orbit coupling.", "Within 0.3 eV of their bottom, the conduction bands have minima at Γ (one valley).", "A null Seebeck coefficient at one doping is where the Fermi level would lie over 0.5 eV beyond the gap, which wasn't calculated."]}, "run_times": {"this_property": ["r²SCAN+SOC single point with band energies, 3 runs (28 atoms, 36 k-points): from 8 s (bands at 5 k-points) to 50 s (bands at 65 k-points) on 16 vCPUs, summing to 76 s.", "BoltzTraP2, band interpolation and Boltzmann transport (28 atoms, 30 bands, 92 irreducible k-points): 10 s on 4 vCPUs (AMD EPYC).", "BoltzTraP2, band interpolation and search for valleys (28 atoms, 30 bands, 92 irreducible k-points): 4 s on 4 vCPUs (AMD EPYC).", "Together these used 21 vCPU-minutes."]}}